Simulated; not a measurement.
{"material": "amorphous SiO₂/largely crystalline HfO₂ with an oxide layer of 50% Ba and 50% Nd", "family": "dipole layers between amorphous silica and largely crystalline hafnia", "design": {"dopant": "Ba", "codopant": "Nd", "share": 50}, "added_cations_1e14_per_cm2": {"Ba": 3.63, "Nd": 3.63}, "method": "Learned potentials made this structure. NEP89 quenched the two films, and PET-MAD relaxed them, and then, with every mass set to 25 u, melted the middle of the stack at 5000 K, held it at 3200 K for 4.5 ps, cooled it to 1400 K in 9 ps and then to 100 K, and relaxed it. r²SCAN in our DFT code at 500 eV (PAW, Γ point, dipole correction) then relaxed it for up to 12 steps, towards 0.12 eV/Å. Atoms tagged 0 stayed where the potentials put them, and those tagged 2 moved as one body. The undoped stacks' and crystalline oxides' values were calculated beforehand in our DFT code, with the same PAW files. A threshold shift is the vacuum step of a blank, which is the same stack with a layer of HfO₂, less this stack's. The learned potential is poor for open 4f shells, so it melted La in place of Nd, and only the DFT relaxation tells the two apart. There Nd is trivalent, with its 4f electrons held in the core, so their levels are left out of the gap.", "check_against_measurements": "This method missed its check: for six elements, differences between mean shifts were 0.32 V off, where 0.25 was allowed and predicting no change gives 0.44. That supports a large change's direction, and not its size. The other quantities are unchecked. No measured shift was compared for Ba. No measured shift was compared for Nd.", "limits": "There is no silicon channel, gate metal or fixed charge, and the layer was put at the interface by hand. The potentials have no explicit long-range electrostatics. PET-MAD's energies favour large dipoles more than r²SCAN's do, so it probably exaggerates differences between layers. The slab's free faces can set its gap. The melt's height is fixed by an assumed volume for each oxide, which the added thickness mostly repeats.", "note": "This is one small glass. Its step scatters from glass to glass by 0.6 to 1.2 V, depending on the layer, so only the mean of many is a prediction. A state's shares are as our DFT code divides it among the atoms, and another division would give other shares.", "caution": "Some of these results are doubtful; see the notes after them.", "zero_of_the_shifts": "The blank only adds HfO₂ to HfO₂, which should shift nothing, yet its vacuum step lies 0.26 ± 0.05 V from that of the stack with no layer, for an unknown cause. So the zero of these shifts is unsure by about that much, and those from the blank were mostly more negative than the measured ones.", "threshold_shift_of_all_cells_V": {"mean": -1.04, "standard_error": 0.076, "cells": 128, "mean_from_the_stack_with_no_layer": -0.775}, "r2SCAN": {"vacuum_step_hafnia_less_silica_eV": -1.037, "slab_gap_eV": 4.379, "highest_filled_state_shares": {"Si": 0.03, "O": 0.95, "Hf": 0.0, "Ba": 0.01, "Nd": 0.0}, "lowest_empty_state_shares": {"Si": 0.04, "O": 0.55, "Hf": 0.17, "Ba": 0.12, "Nd": 0.12}, "threshold_shift_V": -0.796, "largest_force_left_eV_per_angstrom": 0.114, "dopants": {"Ba": {"effective_coordination_number": 5.11, "oxygen_bond_angstrom": 2.71, "share_of_its_oxygens_on_Si": 0.8, "share_of_its_oxygens_on_Hf": 0.3}, "Nd": {"effective_coordination_number": 6.18, "oxygen_bond_angstrom": 2.418, "share_of_its_oxygens_on_Si": 0.41, "share_of_its_oxygens_on_Hf": 0.68}}, "Si_O_Si_bridges": 41, "oxygens_on_one_Si": 15, "O_O_bonds": 0}, "structure_from_the_learned_potentials": {"cell_angstrom": [10.5, 10.5, 30.0], "elements": "Si O O O O Si O Si O O O O O O O O Si O O O O Si Si O Si Si Si Si O O O O O O O O O Si O O O Si Si O O O Si O Si Si Si Si O O Si O O O O O O O Si Si O O Si Si O Si O O Hf O O O Hf O O Hf O Hf Hf Hf O O O Hf Hf Hf O O O O O O O O O O O Hf O Hf Hf O O O Hf Hf O Hf O Hf O O O O O Hf Hf O O O O O Hf O O O O Hf Hf O Hf O O O O O O O Hf Hf O Ba Nd O Ba O O O O Nd Ba O O Ba O O Nd Nd", "tags": "111110011001101000000000011101110111111111001001100110110110101100000001212111111121211212121212122122221121111111212222212221112212211122221222111111111111111111", "positions_angstrom": [[1.673, 8.51, 12.669], [6.376, 5.83, 12.418], [8.028, 9.134, 13.095], [1.565, 5.544, 9.976], [1.855, 10.461, 10.055], [8.188, 0.898, 7.021], [1.486, 5.811, 5.372], [2.636, 0.585, 11.413], [0.089, 8.962, 12.569], [5.612, 6.841, 7.368], [10.018, 4.666, 8.631], [8.488, 5.36, 11.031], [8.578, 4.78, 13.593], [2.063, 1.444, 7.992], [9.081, 0.688, 11.887], [3.98, 1.221, 6.043], [5.26, 0.381, 6.614], [0.76, 6.857, 7.687], [5.217, 0.581, 8.214], [10.128, 4.132, 6.125], [8.543, 2.496, 7.347], [6.962, 6.324, 8.167], [1.515, 7.2, 6.281], [6.756, 0.891, 6.209], [4.861, 9.972, 9.322], [1.67, 5.711, 11.572], [9.412, 4.693, 12.159], [10.22, 1.7, 11.308], [9.312, 0.175, 6.046], [3.299, 1.946, 12.252], [6.397, 5.722, 9.584], [2.142, 7.272, 11.719], [3.102, 7.544, 6.495], [9.273, 0.581, 15.402], [4.195, 0.14, 10.669], [2.658, 9.798, 12.494], [6.279, 9.385, 9.976], [0.135, 6.94, 17.377], [1.092, 1.226, 11.967], [10.346, 1.57, 9.667], [6.526, 3.517, 11.15], [7.077, 5.518, 13.941], [1.259, 4.335, 6.085], [4.125, 8.691, 8.629], [2.62, 4.573, 12.218], [7.865, 5.227, 7.301], [2.407, 1.551, 6.361], [2.042, 8.009, 14.129], [9.132, 9.559, 12.018], [0.943, 5.465, 8.508], [9.067, 4.085, 7.38], [7.767, 9.147, 9.321], [0.789, 7.823, 18.661], [0.387, 9.993, 7.911], [7.904, 0.875, 16.241], [6.479, 0.894, 15.422], [1.448, 0.438, 5.666], [9.775, 3.179, 11.76], [3.863, 3.354, 14.288], [7.754, 7.709, 8.6], [0.234, 5.602, 12.326], [8.077, 10.421, 8.366], [6.879, 5.029, 10.983], [2.655, 3.228, 13.208], [0.643, 8.482, 5.728], [5.111, 9.277, 6.289], [0.287, 9.986, 6.288], [4.492, 8.036, 7.173], [2.027, 2.975, 5.628], [0.948, 0.635, 8.912], [1.867, 4.512, 7.588], [1.292, 3.058, 14.059], [8.473, 9.638, 23.09], [7.692, 9.907, 17.07], [4.592, 9.631, 24.576], [6.066, 2.666, 20.692], [10.199, 0.911, 20.47], [3.382, 7.854, 19.087], [3.493, 9.655, 20.92], [2.336, 6.123, 19.128], [6.001, 8.348, 18.654], [4.891, 7.925, 20.475], [0.638, 0.876, 24.187], [2.237, 9.618, 19.201], [7.358, 0.889, 22.807], [8.749, 6.147, 20.951], [8.704, 8.058, 19.047], [5.89, 0.884, 24.2], [7.492, 2.605, 19.128], [3.23, 6.122, 23.096], [3.319, 6.216, 16.841], [1.783, 9.624, 24.614], [5.903, 6.138, 20.387], [4.592, 6.125, 24.578], [3.456, 6.07, 20.935], [1.784, 6.121, 24.614], [6.238, 0.866, 18.865], [7.037, 6.137, 24.628], [1.787, 2.622, 24.614], [0.761, 6.006, 20.428], [4.642, 4.381, 22.612], [0.64, 7.874, 24.191], [4.638, 0.879, 22.615], [0.639, 4.374, 24.19], [2.815, 7.907, 15.946], [4.552, 8.646, 15.308], [4.595, 2.633, 24.569], [5.988, 4.075, 18.557], [2.374, 2.383, 18.998], [10.042, 7.841, 20.509], [0.605, 7.859, 16.13], [4.952, 0.895, 20.544], [6.299, 4.502, 14.893], [9.92, 4.424, 20.518], [9.885, 0.888, 22.603], [0.858, 5.509, 17.677], [9.89, 7.883, 22.607], [4.642, 7.874, 22.618], [9.842, 9.638, 24.561], [5.889, 4.384, 24.202], [8.475, 6.137, 23.096], [0.764, 9.536, 20.626], [7.36, 7.886, 22.81], [7.038, 2.635, 24.622], [7.035, 9.635, 24.619], [1.064, 0.784, 18.861], [4.851, 4.348, 20.418], [2.671, 9.55, 17.093], [2.111, 0.874, 22.799], [9.844, 6.132, 24.569], [8.76, 2.653, 20.953], [8.473, 2.638, 23.091], [3.228, 9.625, 23.097], [3.512, 2.547, 20.86], [7.532, 9.7, 19.326], [8.789, 9.648, 21.006], [9.887, 4.386, 22.606], [2.116, 7.872, 22.806], [7.36, 4.391, 22.812], [2.112, 4.373, 22.801], [0.741, 2.89, 20.162], [9.846, 2.634, 24.563], [5.891, 7.881, 24.205], [3.228, 2.626, 23.092], [8.777, 0.879, 19.134], [5.935, 2.228, 13.091], [8.828, 8.51, 15.275], [2.502, 2.624, 17.034], [1.398, 0.821, 15.214], [8.776, 4.246, 18.86], [3.655, 0.728, 18.931], [8.003, 2.278, 17.066], [7.258, 6.97, 14.614], [5.127, 10.129, 16.98], [9.897, 3.913, 16.058], [9.117, 6.564, 16.909], [3.316, 4.341, 18.97], [5.495, 8.375, 12.844], [6.071, 9.643, 20.819], [8.844, 9.006, 10.522], [7.33, 6.191, 18.549], [4.288, 4.142, 16.432]]}, "structure_after_r2SCAN": {"cell_angstrom": [10.5, 10.5, 30.0], "elements": "Si O O O O Si O Si O O O O O O O O Si O O O O Si Si O Si Si Si Si O O O O O O O O O Si O O O Si Si O O O Si O Si Si Si Si O O Si O O O O O O O Si Si O O Si Si O Si O O Hf O O O Hf O O Hf O Hf Hf Hf O O O Hf Hf Hf O O O O O O O O O O O Hf O Hf Hf O O O Hf Hf O Hf O Hf O O O O O Hf Hf O O O O O Hf O O O O Hf Hf O Hf O O O O O O O Hf Hf O Ba Nd O Ba O O O O Nd Ba O O Ba O O Nd Nd", "tags": "111110011001101000000000011101110111111111001001100110110110101100000001212111111121211212121212122122221121111111212222212221112212211122221222111111111111111111", "positions_angstrom": [[1.756, 8.513, 12.486], [6.392, 5.47, 12.345], [8.073, 9.004, 12.923], [1.627, 5.439, 9.931], [1.872, 10.447, 10.029], [8.188, 0.898, 7.021], [1.486, 5.811, 5.372], [2.644, 0.612, 11.356], [0.157, 8.962, 12.531], [5.612, 6.841, 7.368], [10.018, 4.666, 8.631], [8.552, 5.378, 10.947], [8.708, 4.728, 13.469], [2.063, 1.444, 7.992], [9.09, 0.693, 11.857], [3.98, 1.221, 6.043], [5.26, 0.381, 6.614], [0.76, 6.857, 7.687], [5.217, 0.581, 8.214], [10.128, 4.132, 6.125], [8.543, 2.496, 7.347], [6.962, 6.324, 8.167], [1.515, 7.2, 6.281], [6.756, 0.891, 6.209], [4.861, 9.972, 9.322], [1.751, 5.796, 11.481], [9.524, 4.726, 12.042], [10.247, 1.697, 11.29], [9.312, 0.175, 6.046], [3.29, 2.051, 11.979], [6.411, 5.684, 9.57], [2.124, 7.392, 11.367], [3.102, 7.544, 6.495], [9.379, 0.248, 14.963], [4.212, 0.144, 10.653], [2.694, 9.853, 12.477], [6.299, 9.389, 9.969], [0.278, 6.59, 16.94], [1.092, 1.17, 11.964], [10.359, 1.571, 9.653], [6.814, 3.317, 10.861], [7.175, 5.33, 13.844], [1.259, 4.335, 6.085], [4.125, 8.691, 8.629], [2.759, 4.748, 12.18], [7.865, 5.227, 7.301], [2.407, 1.551, 6.361], [2.264, 7.768, 13.788], [9.195, 9.556, 11.948], [0.943, 5.465, 8.508], [9.067, 4.085, 7.38], [7.791, 9.149, 9.31], [1.039, 7.475, 18.184], [0.387, 9.993, 7.911], [7.993, 0.529, 15.766], [6.524, 0.54, 15.014], [1.448, 0.438, 5.666], [9.915, 3.212, 11.69], [4.157, 3.35, 13.95], [7.754, 7.709, 8.6], [0.314, 5.675, 12.237], [8.077, 10.421, 8.366], [6.985, 4.87, 10.869], [2.821, 3.313, 13.049], [0.643, 8.482, 5.728], [5.111, 9.277, 6.289], [0.287, 9.986, 6.288], [4.492, 8.036, 7.173], [2.027, 2.975, 5.628], [0.948, 0.635, 8.912], [1.867, 4.512, 7.588], [1.507, 3.077, 13.936], [8.719, 9.275, 22.587], [7.828, 9.555, 16.597], [4.838, 9.268, 24.073], [6.298, 2.313, 20.212], [10.421, 0.573, 19.961], [3.614, 7.524, 18.589], [3.731, 9.285, 20.451], [2.565, 5.774, 18.62], [6.244, 7.965, 18.19], [5.122, 7.567, 19.982], [0.884, 0.513, 23.684], [2.461, 9.264, 18.744], [7.604, 0.526, 22.304], [8.965, 5.792, 20.412], [8.983, 7.724, 18.541], [6.135, 0.521, 23.698], [7.706, 2.25, 18.649], [3.476, 5.759, 22.593], [3.411, 5.859, 16.52], [2.029, 9.261, 24.112], [6.132, 5.788, 19.96], [4.838, 5.762, 24.075], [3.686, 5.727, 20.428], [2.03, 5.758, 24.112], [6.475, 0.501, 18.405], [7.283, 5.774, 24.126], [2.033, 2.26, 24.111], [0.988, 5.664, 19.959], [4.888, 4.018, 22.11], [0.886, 7.511, 23.689], [4.884, 0.516, 22.112], [0.885, 4.011, 23.688], [2.969, 7.584, 15.611], [4.735, 8.216, 15.02], [4.841, 2.27, 24.067], [6.213, 3.776, 18.111], [2.656, 2.006, 18.536], [10.299, 7.495, 20.02], [0.736, 7.527, 15.703], [5.206, 0.524, 20.069], [6.575, 4.306, 14.902], [10.176, 4.073, 20.01], [10.131, 0.525, 22.1], [0.959, 5.149, 17.28], [10.135, 7.52, 22.105], [4.888, 7.51, 22.115], [10.088, 9.274, 24.058], [6.135, 4.021, 23.7], [8.721, 5.774, 22.593], [0.994, 9.197, 20.152], [7.606, 7.522, 22.307], [7.284, 2.272, 24.12], [7.281, 9.272, 24.117], [1.309, 0.445, 18.374], [5.088, 4.01, 19.941], [2.847, 9.274, 16.637], [2.357, 0.511, 22.296], [10.09, 5.769, 24.066], [9.007, 2.288, 20.45], [8.719, 2.275, 22.589], [3.474, 9.262, 22.594], [3.751, 2.171, 20.371], [7.77, 9.338, 18.837], [9.024, 9.302, 20.505], [10.133, 4.023, 22.104], [2.362, 7.51, 22.303], [7.606, 4.028, 22.309], [2.358, 4.01, 22.298], [0.979, 2.555, 19.637], [10.092, 2.271, 24.06], [6.137, 7.518, 23.702], [3.474, 2.262, 22.59], [9.023, 0.522, 18.612], [5.973, 1.921, 12.658], [9.014, 8.225, 14.948], [2.962, 2.181, 16.597], [1.547, 0.653, 14.915], [8.992, 3.883, 18.371], [3.912, 0.322, 18.472], [8.1, 1.921, 16.602], [7.298, 6.839, 14.362], [5.308, 9.745, 16.604], [9.915, 3.644, 15.676], [9.255, 6.225, 16.464], [3.538, 3.978, 18.509], [5.624, 8.088, 12.652], [6.318, 9.276, 20.343], [8.952, 9.041, 10.429], [7.615, 5.831, 18.209], [4.552, 3.878, 16.143]]}, "notes_on_the_results": {"known_limit": "Where our DFT code holds a lanthanide's 4f shell in the core, it uses pslibrary's PAW files with an added f projector. That projector was set by agreement with VASP, so a repeat in VASP isn't wholly independent. "}, "run_times": ["melt and quench of 2 cells with the learned potential PET-MAD, 64 runs (162 atoms): 2,136 to 4,537 s each on 4 vCPUs (AMD EPYC, Intel Xeon).", "r²SCAN relaxation in our DFT code, 128 runs (162 atoms): 134 to 1,223 s each on 16 vCPUs (AMD EPYC, Intel Xeon).", "HSE06 single point in our DFT code, 4 runs (162 atoms): 414 to 756 s each on 16 vCPUs (AMD EPYC, Intel Xeon)."]}